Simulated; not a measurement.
{"formula": "AuZn", "space_group": "Pm-3m", "property": "electron–phonon coupling and superconductivity", "method": {"name": "An attempt at harmonic phonons and their coupling to the electrons by linear response in PBEsol, with spin–orbit coupling", "program": "dft", "known_error": "In our tests on 11 heavy superconductors it gave 0.4 to 3.4 times the measured transition temperatures, and typically 0.8 times."}, "notes": ["The second relaxation has no spin–orbit coupling.", "It's in PBEsol since we don't run r²SCAN's linear response with spin–orbit coupling.", "The remaining notes are on the crystal's structure and ground state.", "A real form can lie above another if it is made at high pressure or temperature. DFT can also misrank two forms, as r²SCAN puts rutile above anatase, and hcp Co above bcc."], "values": {"electron_phonon_coupling_lambda": null, "superconducting_temperature_K": null}, "structure": {"cell": {"a": 3.148}, "sites": [["Au", "1a", 0, 0, 0], ["Zn", "1b", 0.5, 0.5, 0.5]], "relaxed_in": "r²SCAN", "starting_structure": "a measured one from the Crystallography Open Database"}, "ground_state": {"method": "r²SCAN", "program": "dft", "energy_above_hull_meV_per_atom": 10, "magnetic_order": "none"}, "notes_on_the_results": {"notes": ["No value is given. In PBEsol it has an imaginary harmonic phonon, of 2.1i meV at q = (0.33, 0.33, 0) in the reciprocal axes of the cell that is given. The crystal may distort, or be held by its atoms' own motion, or the functional may be wrong. A mode this small can also come from too few k-points. In that phonon, Zn has 51% of the atoms' mean square displacement and Au 49%. Of the mean square motion between Zn and its nearest neighbours (Au), nearly all is across the bonds. For the linear response, the crystal was first relaxed again in PBEsol, where its volume is 1.9% smaller.", "The remaining notes are on the crystal's structure and ground state.", "The crystal lies 10 meV per atom above another structure of this formula, one built by analogy with a form of AuBe, in space group P2_13."]}, "run_times": {"this_property": ["PBEsol single point (2 atoms, 7×7×7 k-mesh): 4 s on 4 vCPUs (AMD EPYC).", "PBEsol relaxation, 2 runs (2 atoms): 7 s (2,916 k-points, 4 steps) and 10 s (6,912 k-points, 5 steps) on 4 vCPUs (AMD EPYC).", "PBEsol+SOC DFPT electron–phonon coupling with its ground state, Boltzmann resistivity and Eliashberg equations, completed despite an imaginary phonon (2 atoms, 1,458 k-points, 54-point q-mesh, 21,296-point fine k- and q-mesh): 11 min on 60 vCPUs (Intel Xeon).", "Together these used 11 vCPU-hours."]}}